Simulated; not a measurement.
{"formula": "SrGa2S4", "space_group": "I422", "property": "lattice thermal conductivity", "of": {"temperature_K": 600}, "method": {"name": "the phonons' Boltzmann equation with three-phonon, four-phonon and isotope scattering, and wave-like tunnelling between branches, on forces from r²SCAN", "program": "The DFT code, phono3py 4.13 and FourPhonon 1.3, with our own scripts for the force constants", "known_error": "In our test of r²SCAN near 300 K on 7 crystals with such strongly damped phonons, it was typically a factor of 1.4 from the measured value, and mostly too low."}, "notes": ["The crystal is taken as perfectly ordered, and any mixing of its elements on one kind of site, as in a solid solution, would usually lower the conductivity, and greatly if their masses differ widely.", "The conductivity is a mean over directions, for the perfect lattice as it is at 0 K, whether or not that survives to this temperature.", "The force constants were fitted to the forces in 148 randomly displaced supercells, with Born charges found by perturbation theory with r²SCAN.", "The strongest bonds set the cubic forces' share, which says little of a loosely held atom.", "The carriers' medians are weighted by the heat that each mode carries, and that of the free path needn't be the product of the other two. These medians follow whichever modes still carry the heat, so more scattering can raise them.", "The carriers' speed along a direction is only its part that way, and the figures that name no direction are of the mean.", "Branches are counted from the lowest at each wavevector.", "The phonons' mesh has 1,782 wavevectors, and a listed mode's share of the heat is that of all its equivalent wavevectors together. The modes nearest Γ also stand for the longer waves that the mesh misses, so their shares, and those of the lowest frequencies, depend on the mesh. The four-phonon rates are sampled at random, so the lifetime and share of a mode that is scattered mostly that way can be far off.", "Tunnelling between branches is in the conductivity, and is left out of the shares of the heat and of the medians.", "Wavevectors q are in the reciprocal axes of the conventional cell.", "The remaining notes are on the crystal's structure and ground state.", "The gap in r²SCAN is typically 20 to 30% too narrow, by our tests."], "caution": "Some of these results are doubtful; see the notes after them.", "structure": {"cell": {"a": 7.462, "c": 5.98}, "sites": [["Sr", "2a", 0, 0, 0], ["Ga", "4c", 0, 0.5, 0], ["S", "8j", 0.1642, 0.6642, 0.25]], "relaxed_in": "r²SCAN", "starting_structure": "a calculated one from the Alexandria database"}, "values": {"conductivity_W_per_m_K": 1.8, "conductivity_by_axis_W_per_m_K": {"a": 0.95, "b": 0.95, "c": 3.4}, "isotopically_pure_conductivity_W_per_m_K": 1.8, "conductivity_in_100_nm_grains_W_per_m_K": 1.5, "conductivity_by_axis_within_one_100_nm_grain_W_per_m_K": {"a": 0.8, "b": 0.8, "c": 2.9}, "frequency_below_which_heat_is_carried_in_100_nm_grains_cm-1": {"50%": 81, "90%": 163}, "percent_of_heat_by_the_lowest_three_branches_in_100_nm_grains": 46, "lattice_thermal_diffusivity_mm2_per_s": 1.0, "isochoric_heat_capacity_MJ_per_m3_K": 1.7, "heat_carriers": {"median_free_path_nm": 10, "median_speed_km_per_s": 2.7, "median_lifetime_ps": 3.2, "percent_of_heat_capacity_that_carries_half_the_heat": 1.9}, "heat_carriers_along_the_best_direction": {"median_speed_km_per_s": 3.1, "median_lifetime_ps": 2.9, "percent_of_heat_capacity_that_carries_half_the_heat": 1.4}, "heat_carriers_along_the_worst_direction": {"median_speed_km_per_s": 1.6, "median_lifetime_ps": 4.5, "percent_of_heat_capacity_that_carries_half_the_heat": 0.52}, "frequency_below_which_heat_is_carried_cm-1": {"50%": 75, "90%": 153}, "percent_of_heat_by_frequency_cm-1": {"0 to 20": 7, "20 to 40": 23, "40 to 60": 15, "60 to 80": 11, "80 to 100": 12, "100 to 120": 4, "120 to 140": 13, "140 to 160": 7, "160 to 180": 2, "180 to 200": 2, "over 200": 5}, "percent_of_heat_by_branch": {"1": 14, "2": 18, "3": 19, "4": 8, "5": 7, "6": 1, "7 to 21": 32}, "modes_that_carry_the_most_heat": [{"branch": 3, "at": "q = (0, 0, 1/11)", "equivalent_wavevectors": 2, "frequency_cm-1": 29, "speed_km_per_s": 5.6, "lifetime_ps": 40, "percent_of_heat": 4.2}, {"branch": 3, "at": "q = (1/9, 0, 1/11)", "equivalent_wavevectors": 8, "frequency_cm-1": 34, "speed_km_per_s": 5.0, "lifetime_ps": 9.4, "percent_of_heat": 2.6}, {"branch": 2, "at": "q = (1/9, 0, 1/11)", "equivalent_wavevectors": 8, "frequency_cm-1": 21, "speed_km_per_s": 2.9, "lifetime_ps": 18, "percent_of_heat": 1.6}, {"branch": 2, "at": "q = (1/9, 0, 0)", "equivalent_wavevectors": 4, "frequency_cm-1": 13, "speed_km_per_s": 2.5, "lifetime_ps": 38, "percent_of_heat": 1.6}, {"branch": 2, "at": "q = (1/9, 1/9, 1/11)", "equivalent_wavevectors": 8, "frequency_cm-1": 26, "speed_km_per_s": 2.8, "lifetime_ps": 20, "percent_of_heat": 1.6}, {"branch": 1, "at": "q = (1/9, 0, 0)", "equivalent_wavevectors": 4, "frequency_cm-1": 12, "speed_km_per_s": 2.4, "lifetime_ps": 41, "percent_of_heat": 1.4}, {"branch": 3, "at": "q = (1/9, 0, 0)", "equivalent_wavevectors": 4, "frequency_cm-1": 20, "speed_km_per_s": 4.0, "lifetime_ps": 14, "percent_of_heat": 1.4}, {"branch": 3, "at": "q = (1/9, 1/9, 1/11)", "equivalent_wavevectors": 8, "frequency_cm-1": 38, "speed_km_per_s": 4.5, "lifetime_ps": 6.9, "percent_of_heat": 1.4}], "heat_capacity_weighted_anharmonic_linewidth_percent_of_frequency": 5.6, "cubic_forces_at_classical_thermal_displacements_percent_of_harmonic": 25, "four_phonon_percent_of_heat_carrying_phonons_scattering": 16, "tunnelling_percent_of_conductivity": 10}, "ground_state": {"method": "r²SCAN", "program": "dft", "energy_above_hull_meV_per_atom": 33, "magnetic_order": "none"}, "notes_on_the_results": {"notes": ["The conductivity would be 20% higher without four-phonon scattering, and unchanged in the relaxation-time approximation.", "Our own correction for the longest sound waves, which phono3py's mesh samples poorly, gives 7% of the conductivity.", "The grains' walls are taken to scatter every phonon. The conductivity in grains includes 0.18 W/(m K) of tunnelling, which was calculated again with the walls' scattering added to the modes' widths. The values by axis within one grain include tunnelling.", "Tunnelling isn't calculated again for the mean values without four-phonon scattering and with one isotope of each element, but is held at 0.18 W/(m K).", "By the fitted force constants, the lowest optical mode at Γ is 61 cm⁻¹, moving the atoms mostly along c, with 68% of its kinetic energy on Sr, 18% on S and 13% on Ga; and the lowest mode of the waves that double the cell, at q = (1/2, 1/2, 0), is 58 cm⁻¹, moving the atoms mostly along c, with 55% of its kinetic energy on Ga and 45% on S. A mode can be low because its atoms are heavy, so these shares needn't show which atom is held most loosely.", "At 600 K its phonons are strongly damped. Heat then also shifts their frequencies, which is left out, and can change the value by a third or more.", "A separate calculation of its harmonic spectrum, by frozen waves, found no imaginary mode at its own wavevectors.", "The remaining notes are on the crystal's structure and ground state.", "The crystal lies 33 meV per atom above another structure of this formula, one from the Materials Project in space group Fddd."]}, "run_times": {"this_property": ["Drawing of randomly displaced supercells: 1 s on 4 vCPUs (Intel Xeon).", "r²SCAN single point, 136 runs: from 9 s (21 atoms, 12 k-points) to 46 s (35 atoms, 9 k-points) on 4 vCPUs (Intel Xeon), summing to 57 min.", "r²SCAN single point, 16 runs: from 5 s (35 atoms, 12 k-points) to 25 s (35 atoms, 3×3×3 k-mesh) on 16 vCPUs, summing to 3.3 min.", "r²SCAN DFPT permittivity and Born charges with their ground state (7 atoms, 4×4×4 k-mesh, further k-points of its own for the field's response): 20 s on 4 vCPUs (Intel Xeon).", "phono3py and FourPhonon, phonon Boltzmann transport with three-phonon scattering and randomly sampled four-phonon processes, after a fit of force constants to given forces (7 atoms, 1,782 three-phonon q-points): 2.4 min on 16 vCPUs (Intel Xeon).", "Together these used 5.3 vCPU-hours."]}}